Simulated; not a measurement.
{"formula": "HfIrGa", "space_group": "Pnma", "property": "relaxed structure and formation energy", "method": {"name": "r²SCAN", "program": "dft", "known_error": "On alloys and other crystals with few anions or none in our tests, it missed measured formation enthalpies by 0.05 eV per atom and volumes by 1.5% on average. Its competing phases and elements may have used any of our builds. Put on one zero, their energies agreed within 0.13 meV per atom in nine of ten, but about one magnetic run in fifty ended in another state."}, "notes": ["A learned potential took the relaxation's first steps, and DFT finished it. No distortion of lower symmetry was looked for, except any that an order of spins or orbitals brings, so the crystal may be unstable against one.", "The values with spin–orbit coupling rest on a further run, with no atom moved. All the others leave it out.", "The hull is built from a list of measured and predicted phases of these elements, in the same method. Most of those were relaxed by a learned potential and then loosely by DFT, which in a few left the potential's cell as it was.", "In our tests the cohesive energies of 22 transition metals missed by 0.4 eV per atom on average, and a compound carries its elements' errors in proportion.", "The states at the Fermi level are averaged over about 0.1 eV.", "The formation energy is relative to hcp Hf, fcc Ir and α-Ga."], "values": {"formation_energy_eV_per_atom": -0.88, "energy_above_hull_meV_per_atom": 44, "cohesive_energy_eV_per_atom": 6.32, "band_gap_eV": 0.0, "states_at_fermi_level_per_eV_per_atom": 0.46, "unenhanced_sommerfeld_coefficient_mJ_per_K2_per_mol_of_atoms": 1.1, "density_g_per_cm3": 14.39, "volume_Å3_per_atom": 16.94, "magnetic_order": "none", "formation_energy_with_spin_orbit_eV_per_atom": -0.88, "band_gap_with_spin_orbit_eV": 0.0, "states_at_fermi_level_with_spin_orbit_per_eV_per_atom": 0.47, "dimensions_of_bonding": 3, "is_polar": false, "nearest_neighbours_Å": {"Ir–Ga": 2.52, "Hf–Ir": 2.64}, "neighbours": {"Hf": "5 Ir (1 at 2.64, 2 at 2.79 and 2 at 3.04 Å), 6 Ga (2 at 2.97, 2 at 3.02 and 2 at 3.14 Å) and 4 Hf (2 at 3.33 and 2 at 3.50 Å)", "Ir": "4 Ga (1 at 2.52, 2 at 2.57 and 1 at 2.59 Å) and 5 Hf (1 at 2.64, 2 at 2.79 and 2 at 3.04 Å)", "Ga": "4 Ir (1 at 2.52, 2 at 2.57 and 1 at 2.59 Å), 6 Hf (2 at 2.97, 2 at 3.02 and 2 at 3.14 Å) and 2 Ga at 3.06 Å"}, "shortest_distances_of_other_pairs_Å": {"Ir–Ir": 3.84}, "lowest_mixture_of_other_formulas": [{"formula": "Hf3Ir2Ga4", "space_group": "P-6", "share_of_atoms": 0.6, "formation_energy_eV_per_atom": -0.798, "structure_is_from": "our own calculations"}, {"formula": "Ir2HfGa", "space_group": "I4/mmm", "share_of_atoms": 0.267, "formation_energy_eV_per_atom": -0.88, "structure_is_from": "OQMD"}, {"formula": "HfIr", "space_group": "Cmcm", "share_of_atoms": 0.133, "formation_energy_eV_per_atom": -1.053, "structure_is_by_analogy": true}], "energy_above_that_mixture_meV_per_atom": -26}, "structure": {"cell": {"a": 6.378, "b": 4.281, "c": 7.447}, "sites": [["Hf", "4c", 0.015, 0.25, 0.1857], ["Ir", "4c", 0.2502, 0.25, 0.8935], ["Ga", "4c", 0.1531, 0.25, 0.5662]], "relaxed_in": "r²SCAN", "before_relaxation": {"source": "a calculated one from the Alexandria database", "space_group": "Pnma", "cell": {"a": 6.415, "b": 4.301, "c": 7.523}, "sites": [["Hf", "4c", 0.0171, 0.25, 0.1831], ["Ir", "4c", 0.248, 0.25, 0.891], ["Ga", "4c", 0.1516, 0.25, 0.564]]}}, "notes_on_the_results": {"notes": ["The crystal lies 44 meV per atom above another structure of this formula, one built by analogy with a form of HfRhGa, in space group P-62m. That structure has a formation energy of −0.924 eV per atom and 16.7 Å³ per atom, and is listed with 9 atoms in its primitive cell. On its own mesh of k-points, that structure's gap is zero in r²SCAN.", "No lower state came from starting with parallel or opposed spins."]}, "run_times": {"relaxation_and_ground_state": ["The learned potential PET-MAD, first guess at the structure, which DFT may not use (12 atoms): 25 s on 4 vCPUs (Intel Xeon).", "r²SCAN single point, 8 runs (12 atoms): from 30 s (54 k-points, spin-polarised) to 79 s (160 k-points, spin-polarised, light settings) on 4 vCPUs (Intel Xeon), summing to 7.0 min.", "r²SCAN single point, 3 runs (spin-polarised, light settings): from 14 s (12 atoms, 160 k-points) to 36 s (24 atoms, 80 k-points) on 16 vCPUs (Intel Xeon), summing to 78 s.", "r²SCAN relaxation, 2 runs (12 atoms): 14 s (200 k-points, 8 steps) and 35 s (432 k-points, 5 steps) on 16 vCPUs.", "r²SCAN single point with band energies (12 atoms, 224 k-points, bands at 204 k-points): 22 s on 16 vCPUs (Intel Xeon).", "r²SCAN single point with density of states (12 atoms, 108 k-points, 864-point k-mesh for the density of states): 14 s on 16 vCPUs (Intel Xeon).", "r²SCAN+SOC single point with density of states (12 atoms, 108 k-points, 864-point k-mesh for the density of states): 1.7 min on 16 vCPUs (Intel Xeon).", "Together these used 1.7 vCPU-hours."]}}